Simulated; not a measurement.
{"material": "amorphous SiO₂/largely crystalline HfO₂ with an oxide layer of Ba, at 3.6×10¹⁴ cations/cm²", "family": "thinner and thicker dipole layers between amorphous silica and largely crystalline hafnia", "design": {"dopant": "Ba", "codopant": null, "share": 50, "cations": 4}, "added_cations_1e14_per_cm2": {"Ba": 3.63}, "method": "Learned potentials made this structure. NEP89 quenched the two films, and PET-MAD relaxed them, and then, with every mass set to 25 u, melted the middle of the stack at 5000 K, held it at 3200 K for 4.5 ps, cooled it to 1400 K in 9 ps and then to 100 K, and relaxed it. r²SCAN at 500 eV (PAW, Γ point, dipole correction) then relaxed it for up to 12 steps, towards 0.12 eV/Å. Atoms tagged 0 stayed where the potentials put them, and those tagged 2 moved as one body. The undoped stacks' and crystalline oxides' values were calculated beforehand in the DFT code, with the same PAW files. A threshold shift is the vacuum step of a blank, which is the same stack with a layer of HfO₂, less this stack's. The blank's layer has as many cations as this one. What HSE06 adds to the blank is taken from a blank with eight. No cell was tested for whether bonds still join the silica to the hafnia.", "check_against_measurements": "At this dose the method failed its check. With La, Al and Y, mean shifts from the blank were 0.165 V off, where predicting no shift gives 0.166, though the three came out in the measured order. From the stack with no layer, which wasn't the check's zero, they were 0.05 V off. The measured values were interpolated or scaled from other doses, and the other elements and quantities are unchecked at this one. No measured shift was compared for Ba.", "limits": "There is no silicon channel, gate metal or fixed charge, and the layer was put at the interface by hand. The potentials have no explicit long-range electrostatics. PET-MAD's energies favour large dipoles more than r²SCAN's do, so it probably exaggerates differences between layers. The slab's free faces can set its gap. The melt's height is fixed by an assumed volume for each oxide, which the added thickness mostly repeats.", "note": "This is one small glass. Its step scatters from glass to glass by 0.6 to 1.2 V, depending on the layer, so only the mean of many is a prediction. A state's shares are as the DFT code divides it among the atoms, and another division would give other shares.", "zero_of_the_shifts": "The blank only adds HfO₂ to HfO₂, which should shift nothing, yet its vacuum step lies 0.21 ± 0.05 V from that of the stack with no layer, for an unknown cause. So the zero of these shifts is unsure by about that much, and those from the blank were mostly more negative than the measured ones.", "threshold_shift_of_all_cells_V": {"mean": -0.871, "standard_error": 0.087, "cells": 127, "mean_from_the_stack_with_no_layer": -0.658}, "r2SCAN": {"vacuum_step_hafnia_less_silica_eV": -1.24, "slab_gap_eV": 3.682, "highest_filled_state_shares": {"Si": 0.04, "O": 0.94, "Hf": 0.0, "Ba": 0.01}, "lowest_empty_state_shares": {"Si": 0.0, "O": 0.44, "Hf": 0.56, "Ba": 0.0}, "threshold_shift_V": -0.116, "largest_force_left_eV_per_angstrom": 0.098, "dopants": {"Ba": {"effective_coordination_number": 4.91, "oxygen_bond_angstrom": 2.683, "share_of_its_oxygens_on_Si": 0.64, "share_of_its_oxygens_on_Hf": 0.68}}, "Si_O_Si_bridges": 41, "oxygens_on_one_Si": 14, "O_O_bonds": 0}, "structure_from_the_learned_potentials": {"cell_angstrom": [10.5, 10.5, 28.0], "elements": "Si Si O O O O Si Si O Si Si Si O O Si O O O O O Si Si Si O Si Si O O Si Si O Si O O O O O Si Si O O O O O O O O O O O Si O Si O O O Si O O O Si O O O O O O O O Si Si O O O O O O O O Hf Hf O Hf Hf O O Hf O O Hf Hf O O O Hf O O O O O O O Hf O O Hf Hf Hf Hf O O Hf Hf O O O Hf Hf O O O O O O Hf O O Hf Hf O O O O Hf O O Hf O O O Hf O Hf O Ba O Ba O O O Ba Ba", "tags": "01010001011101111101010101100000111011110001101110110101101000011001101012222211222222211221121212121111111222211221222111212212121221111122111111111111", "positions_angstrom": [[0.085, 1.847, 6.195], [1.053, 8.121, 9.187], [5.733, 1.923, 8.858], [0.995, 0.679, 15.213], [9.48, 2.924, 5.564], [9.494, 8.159, 6.135], [8.336, 3.964, 6.191], [8.744, 8.764, 12.167], [6.788, 7.422, 5.906], [2.196, 1.25, 16.069], [2.919, 1.861, 10.716], [1.266, 8.571, 12.211], [6.843, 3.628, 5.616], [3.465, 6.191, 11.263], [4.777, 7.108, 11.051], [2.811, 4.932, 13.511], [7.863, 5.01, 12.775], [8.608, 8.434, 10.588], [8.656, 5.58, 6.087], [5.978, 6.021, 11.292], [0.212, 9.227, 6.486], [0.403, 3.386, 11.082], [4.4, 2.756, 8.463], [10.054, 3.041, 12.344], [8.275, 7.118, 6.567], [8.859, 7.16, 9.591], [1.34, 8.813, 10.611], [4.267, 8.167, 5.124], [3.259, 9.254, 5.874], [3.869, 7.798, 8.242], [1.657, 8.867, 5.763], [5.261, 3.991, 5.877], [6.408, 1.178, 11.293], [8.383, 5.814, 10.297], [5.115, 4.0, 15.339], [4.216, 2.88, 5.252], [4.836, 8.37, 12.028], [6.891, 0.738, 12.844], [7.322, 5.118, 11.235], [3.669, 3.081, 9.867], [1.594, 2.156, 5.646], [10.28, 0.24, 5.999], [2.362, 7.375, 8.67], [4.802, 7.761, 9.558], [1.408, 7.016, 12.616], [8.092, 7.309, 8.187], [8.305, 1.699, 9.434], [1.35, 2.126, 10.606], [3.456, 1.799, 12.256], [3.715, 9.208, 7.445], [6.854, 2.107, 10.026], [8.121, 7.582, 13.052], [5.203, 6.975, 5.803], [6.895, 3.643, 10.672], [8.313, 3.641, 7.772], [8.019, 10.099, 12.647], [8.244, 6.191, 13.891], [0.012, 2.103, 7.797], [10.433, 6.978, 9.356], [4.516, 6.73, 7.243], [3.172, 1.799, 5.923], [5.078, 5.465, 5.178], [3.427, 1.845, 7.534], [1.346, 4.708, 11.294], [10.003, 3.69, 9.755], [3.462, 0.288, 5.367], [4.916, 3.97, 7.49], [2.374, 9.488, 12.928], [3.426, 0.375, 10.263], [9.313, 2.744, 8.665], [2.238, 5.679, 12.196], [0.502, 9.185, 8.105], [8.32, 2.464, 19.299], [4.229, 4.309, 21.063], [1.753, 2.553, 22.821], [4.562, 6.058, 22.875], [9.812, 2.551, 22.876], [1.753, 6.056, 22.822], [10.271, 9.008, 12.689], [5.878, 5.535, 16.41], [3.119, 9.555, 21.348], [7.002, 9.557, 22.82], [5.707, 7.804, 22.45], [0.455, 4.301, 22.451], [4.229, 0.806, 21.064], [1.701, 7.806, 20.862], [0.454, 7.802, 22.449], [9.243, 4.463, 16.695], [5.767, 10.224, 17.801], [0.458, 0.802, 22.451], [8.37, 9.554, 21.348], [4.056, 4.554, 17.684], [2.756, 6.19, 19.273], [9.482, 0.803, 21.063], [1.938, 4.436, 18.586], [6.952, 7.802, 20.862], [1.212, 7.77, 16.833], [1.753, 9.554, 22.821], [1.797, 1.078, 17.703], [7.003, 6.057, 22.822], [7.382, 1.938, 13.728], [3.196, 9.479, 19.109], [5.256, 3.852, 19.056], [0.414, 9.494, 18.992], [5.488, 0.119, 13.414], [10.386, 6.176, 16.565], [9.078, 4.259, 18.595], [3.118, 6.058, 21.348], [5.704, 0.804, 22.45], [4.561, 9.555, 22.875], [6.999, 2.554, 22.82], [1.742, 8.053, 18.727], [7.307, 0.756, 18.605], [9.812, 6.052, 22.873], [1.702, 4.305, 20.865], [0.211, 5.682, 18.607], [8.368, 2.552, 21.349], [8.369, 6.053, 21.348], [4.559, 2.558, 22.876], [0.34, 3.056, 18.772], [3.274, 2.69, 19.256], [8.089, 9.552, 19.28], [9.479, 4.3, 21.064], [9.089, 0.775, 17.5], [3.119, 2.557, 21.348], [6.951, 0.804, 20.864], [5.613, 1.978, 18.704], [5.704, 4.306, 22.451], [3.994, 10.233, 12.076], [6.949, 4.306, 20.865], [6.768, 4.416, 17.923], [1.702, 0.807, 20.863], [9.48, 7.804, 21.061], [7.609, 7.698, 18.574], [1.582, 4.982, 16.622], [7.068, 6.203, 14.977], [3.979, 0.686, 18.299], [9.7, 6.118, 14.588], [4.23, 7.807, 21.061], [9.812, 9.552, 22.875], [0.117, 0.952, 18.81], [8.248, 5.996, 19.329], [3.216, 4.667, 15.469], [4.182, 6.437, 15.711], [9.913, 9.399, 15.562], [6.052, 7.266, 17.544], [5.236, 3.44, 12.982], [2.537, 2.745, 15.634], [3.635, 0.449, 16.307], [8.929, 7.536, 17.126], [4.978, 8.829, 15.541], [9.695, 2.769, 14.646]]}, "structure_after_r2SCAN": {"cell_angstrom": [10.5, 10.5, 28.0], "elements": "Si Si O O O O Si Si O Si Si Si O O Si O O O O O Si Si Si O Si Si O O Si Si O Si O O O O O Si Si O O O O O O O O O O O Si O Si O O O Si O O O Si O O O O O O O O Si Si O O O O O O O O Hf Hf O Hf Hf O O Hf O O Hf Hf O O O Hf O O O O O O O Hf O O Hf Hf Hf Hf O O Hf Hf O O O Hf Hf O O O O O O Hf O O Hf Hf O O O O Hf O O Hf O O O Hf O Hf O Ba O Ba O O O Ba Ba", "tags": "01010001011101111101010101100000111011110001101110110101101000011001101012222211222222211221121212121111111222211221222111212212121221111122111111111111", "positions_angstrom": [[0.085, 1.847, 6.195], [1.051, 8.129, 9.204], [5.733, 1.923, 8.858], [0.167, 0.827, 15.188], [9.48, 2.924, 5.564], [9.494, 8.159, 6.135], [8.336, 3.964, 6.191], [8.587, 8.836, 12.139], [6.788, 7.422, 5.906], [1.278, 1.438, 16.129], [2.891, 1.916, 10.736], [1.141, 8.611, 12.248], [6.843, 3.628, 5.616], [3.429, 6.17, 11.433], [4.69, 7.115, 11.077], [2.475, 4.901, 13.588], [7.656, 5.041, 12.772], [8.509, 8.491, 10.558], [8.656, 5.58, 6.087], [5.898, 6.039, 11.23], [0.212, 9.227, 6.486], [0.348, 3.461, 11.089], [4.4, 2.756, 8.463], [9.947, 3.181, 12.332], [8.275, 7.118, 6.567], [8.825, 7.187, 9.611], [1.327, 8.82, 10.644], [4.267, 8.167, 5.124], [3.259, 9.254, 5.874], [3.869, 7.798, 8.242], [1.657, 8.867, 5.763], [5.261, 3.991, 5.877], [6.34, 1.207, 11.305], [8.346, 5.848, 10.341], [4.455, 4.098, 15.558], [4.216, 2.88, 5.252], [4.726, 8.408, 12.012], [6.737, 0.799, 12.868], [7.226, 5.125, 11.19], [3.645, 3.1, 9.849], [1.594, 2.156, 5.646], [10.28, 0.24, 5.999], [2.362, 7.375, 8.67], [4.75, 7.747, 9.58], [1.302, 7.063, 12.666], [8.092, 7.309, 8.187], [8.296, 1.718, 9.463], [1.322, 2.194, 10.703], [3.476, 1.856, 12.261], [3.715, 9.208, 7.445], [6.832, 2.116, 10.039], [7.782, 7.7, 12.953], [5.203, 6.975, 5.803], [6.826, 3.655, 10.647], [8.313, 3.641, 7.772], [7.931, 10.203, 12.676], [7.763, 6.328, 13.811], [0.012, 2.103, 7.797], [10.406, 7.016, 9.411], [4.516, 6.73, 7.243], [3.172, 1.799, 5.923], [5.078, 5.465, 5.178], [3.427, 1.845, 7.534], [1.272, 4.802, 11.232], [9.994, 3.715, 9.727], [3.462, 0.288, 5.367], [4.916, 3.97, 7.49], [2.257, 9.534, 12.981], [3.336, 0.409, 10.285], [9.313, 2.744, 8.665], [2.097, 5.711, 12.247], [0.502, 9.185, 8.105], [7.275, 2.778, 19.366], [3.143, 4.591, 21.137], [0.667, 2.836, 22.894], [3.476, 6.34, 22.948], [8.725, 2.833, 22.949], [0.667, 6.338, 22.895], [10.114, 8.985, 12.674], [5.328, 5.766, 16.303], [2.033, 9.837, 21.422], [5.916, 9.839, 22.893], [4.621, 8.086, 22.523], [-0.631, 4.583, 22.524], [3.143, 1.088, 21.138], [0.615, 8.088, 20.936], [-0.632, 8.084, 22.523], [8.177, 4.872, 16.733], [4.736, 10.503, 17.942], [-0.629, 1.084, 22.524], [7.284, 9.836, 21.421], [2.997, 4.73, 17.764], [1.757, 6.451, 19.34], [8.395, 1.085, 21.136], [0.962, 4.679, 18.619], [5.866, 8.084, 20.936], [0.373, 8.06, 16.894], [0.667, 9.836, 22.894], [0.781, 1.307, 17.73], [5.917, 6.339, 22.896], [7.171, 1.994, 13.801], [2.161, 9.76, 19.21], [4.26, 4.164, 19.131], [-0.613, 9.755, 19.052], [5.371, 0.106, 13.446], [9.58, 6.469, 16.628], [8.079, 4.555, 18.629], [2.032, 6.34, 21.422], [4.618, 1.087, 22.524], [3.475, 9.837, 22.948], [5.913, 2.836, 22.893], [0.734, 8.329, 18.816], [6.284, 1.058, 18.68], [8.726, 6.334, 22.946], [0.616, 4.587, 20.938], [-0.741, 5.948, 18.63], [7.282, 2.834, 21.422], [7.283, 6.335, 21.421], [3.473, 2.84, 22.95], [-0.68, 3.33, 18.764], [2.206, 2.93, 19.343], [7.062, 9.852, 19.359], [8.393, 4.583, 21.138], [8.084, 1.04, 17.595], [2.033, 2.839, 21.421], [5.865, 1.086, 20.937], [4.592, 2.294, 18.794], [4.618, 4.588, 22.525], [3.893, 10.25, 12.082], [5.863, 4.588, 20.938], [5.782, 4.741, 18.041], [0.616, 1.089, 20.937], [8.394, 8.086, 21.134], [6.783, 8.009, 18.564], [0.712, 5.215, 16.605], [6.423, 6.249, 14.701], [2.972, 0.972, 18.432], [9.138, 6.29, 14.633], [3.144, 8.089, 21.135], [8.725, 9.834, 22.948], [-0.878, 1.217, 18.883], [7.29, 6.307, 19.385], [2.54, 4.773, 15.623], [3.564, 6.536, 15.711], [8.871, 9.802, 15.545], [5.355, 7.56, 17.363], [5.02, 3.655, 13.168], [1.598, 2.944, 15.698], [2.716, 0.698, 16.428], [8.122, 7.883, 17.149], [3.933, 9.043, 15.654], [9.354, 3.25, 14.614]]}, "run_times": ["melt and quench of 2 cells with the learned potential PET-MAD, 64 runs (152 atoms): 2,449 to 5,325 s each on 4 vCPUs (AMD EPYC, Intel Xeon).", "r²SCAN relaxation, 127 runs (152 atoms): 85 to 1,193 s each on 16 vCPUs (AMD EPYC, Intel Xeon).", "HSE06 single point, 4 runs (152 atoms): 328 to 542 s each on 16 vCPUs (AMD EPYC)."]}